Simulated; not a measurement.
{"formula": "ScNpMoO6", "space_group": "P4_2nm", "property": "effective masses", "method": {"name": "r²SCAN without spin–orbit coupling or phonons, as the bare bands' conductivity masses, averaged over each edge's carriers at 300 K", "program": "The DFT code and BoltzTraP2 26.3.1"}, "notes": ["A carrier's mass is the harmonic mean over directions.", "The distance to the next band is the least at one k-point, among the states within 0.1 eV of the edge.", "A density-of-states mass is that of one band with both spins which would hold as many carriers.", "The moments are held in their order, which a real crystal may have lost at 300 K. Another order, even of nearly the same energy, can halve or double a heavy mass.", "In reality an actinide's 5f bands are much changed by spin–orbit coupling and by correlation, which are left out, so the figures for any edge that is made of them are only a rough guide.", "Coordinates of k are in the reciprocal axes of the conventional cell.", "The remaining notes are on the crystal's structure and ground state.", "A partly filled 5f shell has several states in r²SCAN, and a calculation can end in one that is up to 0.1 eV per atom above the lowest, with another gap and another ranking of the magnetic orders.", "The ground state's moments on neptunium are the spins alone, without the orbital moments that spin–orbit coupling brings. The real moments on neptunium, and their order, may be quite different, or they may vanish.", "r²SCAN puts the filled 5f levels of neptunium too high and the empty ones too low, so the real gap may be much wider than r²SCAN's, as it was by 1.5 to 2 eV in our tests of three dioxides.", "r²SCAN can choose the wrong magnetic order, or give one to a crystal that really has none."], "caution": "Some of these results are doubtful; see the notes after them.", "structure": {"cell": {"a": 4.845, "c": 9.84}, "sites": [["Sc", "2a", 0, 0, 0], ["Np", "2a", 0, 0, 0.3378], ["Mo", "2a", 0, 0, 0.6692], ["O", "4c", 0.2194, 0.2194, 0.1627], ["O", "4c", 0.1959, 0.1959, 0.5188], ["O", "4c", 0.1823, 0.1823, 0.8304]], "relaxed_in": "r²SCAN", "starting_structure": "a calculated one from the Alexandria database"}, "values": {"electron_mass_mₑ": 3.9, "electron_masses_by_direction_mₑ": {"in the ab plane": 3.6, "along c": 4.6}, "electron_density_of_states_mass_mₑ": 5.9, "effective_density_of_conduction_states_at_300_K_per_cm3": 3.6e+20, "conduction_bottom_at": "near k = (0.5, 0.06, 0.5)", "distance_to_the_next_conduction_band_of_its_spin_eV": 0.0, "distance_to_the_conduction_bottom_of_the_other_spin_eV": 0.59, "hole_mass_mₑ": 22, "hole_masses_by_direction_mₑ": {"in the ab plane": 28, "along c": 16}, "hole_density_of_states_mass_mₑ": 14, "effective_density_of_valence_states_at_300_K_per_cm3": 1.3e+21, "valence_top_at": "near k = (0.5, 0.35, 0.5)", "distance_to_the_next_valence_band_of_its_spin_eV": 0.0, "distance_to_the_valence_top_of_the_other_spin_eV": 1.91}, "ground_state": {"method": "r²SCAN", "program": "dft", "energy_above_hull_meV_per_atom": 99, "magnetic_order": "ferromagnetic"}, "notes_on_the_results": {"notes": ["HSE06 puts the conduction bottom near k = (0.2, 0.17, 0), so the electrons' masses may differ from these.", "HSE06 puts the valence top near k = (0.25, 0.25, 0), so the holes' masses may differ from these.", "The gap of these bands, 0.64 eV, is well under HSE06's, 1.94, so their edges may be other states than the real ones, or have other shapes."], "on_the_method": {"known_error": "We have no test on magnets or on bands as narrow as its electrons' and holes', whose masses depend strongly on the functional, and whose real carriers often hop as small polarons."}}, "run_times": {"this_property": ["r²SCAN single point with band energies, 6 runs (18 atoms, 192 k-points, spin-polarised): from 35 s (bands at 32 k-points) to 3.0 min (bands at 320 k-points) on 16 vCPUs, summing to 11 min.", "BoltzTraP2, band interpolation and Boltzmann transport (18 atoms, 12 bands, 432 irreducible k-points): 6 s on 4 vCPUs (AMD EPYC).", "Together these used 2.8 vCPU-hours."]}}